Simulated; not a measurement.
{"formula": "Sr6InGe2", "space_group": "Immm", "property": "Bader charges", "method": {"name": "r²SCAN, with Bader's analysis of the density", "program": "our DFT code", "known_error": "In our tests on over 100 crystals, our DFT code's and VASP's mean charges of an element differed by 0.01 e in the median, and by about 0.3 e at most, in perchlorates, where our DFT code's match a calculation with all the electrons."}, "notes": ["Sites are numbered by element in the order of the structure's list, and are given only where an element's atoms differ by 0.05 e or more.", "A Bader charge is not an oxidation state: in a salt it's usually smaller, and in an alloy it also counts how the atoms share the space.", "Our own script averages the atoms' charges, and gives any maximum of the density on a bond between two like atoms of a non-metal or metalloid to those atoms.", "Electrons between the atoms, as in an electride, count as an atom's unless the density has a maximum there."], "caution": "The crystal's structure or ground state is in some doubt; see the notes after the results.", "values": {"mean_charges_e": {"Sr": 1.17, "In": -2.3, "Ge": -2.03}, "charges_of_unlike_sites_e": {"Sr1": 1.08, "Sr2": 1.19, "Sr3": 1.23, "In1": -1.94, "In2": -2.65, "Ge1": -2.11, "Ge2": -1.96}, "mean_basin_volumes_Å3": {"Sr": 26.2, "In": 69.0, "Ge": 45.6}, "electrons_outside_the_atoms_per_formula_unit": 0.63}, "structure": {"cell": {"a": 10.593, "b": 10.879, "c": 11.507}, "sites": [["Sr", "8l", 0, 0.1955, 0.2454], ["Sr", "8m", 0.3185, 0, 0.3351], ["Sr", "8n", 0.2817, 0.1779, 0], ["In", "2a", 0, 0, 0], ["In", "2c", 0.5, 0.5, 0], ["Ge", "4g", 0, 0.3291, 0], ["Ge", "4j", 0.5, 0, 0.1136]], "relaxed_in": "r²SCAN", "starting_structure": "a calculated one from the Alexandria database"}, "ground_state": {"method": "r²SCAN", "program": "our DFT code", "energy_above_hull_meV_per_atom": 60, "magnetic_order": "antiferromagnetic"}, "notes_on_the_results": {"notes": ["The density has maxima away from the nuclei, whose 0.63 electrons per formula unit belong to no atom.", "The basins leave out 4% of the cell, where the density is under 0.001 electrons per bohr³ or belongs to no atom.", "The remaining notes are on the crystal's structure and ground state.", "DFT often gives a metal weak moments that the real one lacks, so this one's may not be real.", "In its magnetic order, a distortion strains the crystal by up to 0.3% and shifts atoms by up to 0.03 Å, which is averaged out in the structure that is given."]}, "run_times": {"this_property": ["Our DFT code, r²SCAN single point with Bader charges (36 atoms, 96 k-points, spin-polarised): 18 min on 16 vCPUs (Intel Xeon)."]}}